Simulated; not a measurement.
{"formula": "SrSn(AsO4)2", "space_group": "C2/m", "property": "band gap", "method": {"name": "HSE06, without phonons or spin–orbit coupling, but for the values that name the coupling", "program": "dft"}, "notes": ["The change that spin–orbit coupling makes to the gap is from HSE06 made self-consistent with it.", "Coordinates of k are in the reciprocal axes of the conventional cell."], "values": {"band_gap_eV": 4.63, "gap_type": "indirect", "valence_top_at": "zone-boundary point k = (1, 0, 0)", "conduction_bottom_at": "Γ", "least_direct_gap_eV": 4.76, "least_direct_gap_at": "Γ", "band_gap_with_spin_orbit_eV": 4.63, "least_direct_gap_with_spin_orbit_eV": 4.76}, "structure": {"cell": {"a": 8.182, "b": 5.52, "c": 7.607, "beta": 93.35}, "sites": [["Sr", "2a", 0, 0, 0], ["Sn", "2c", 0, 0, 0.5], ["As", "4i", 0.3707, 0, 0.7181], ["O", "4i", 0.2455, 0, 0.5344], ["O", "4i", 0.2979, 0, 0.916], ["O", "8j", 0.0098, 0.2471, 0.296]], "relaxed_in": "r²SCAN", "starting_structure": "a calculated one, made by putting other elements into a structure from the Materials Project or the Crystallography Open Database and relaxing it with the learned potential PET-OMat"}, "ground_state": {"method": "r²SCAN", "program": "dft", "energy_above_hull_meV_per_atom": 15, "band_gap_eV": 3.47, "band_gap_with_spin_orbit_eV": 3.47, "magnetic_order": "none"}, "notes_on_the_results": {"on_the_method": {"known_error": "In our tests on crystals other than halides to which it gave 4 to 6 eV, HSE06 missed 14 measured band gaps by 0.4 eV on average, nearly always too narrow, and 28 edges of absorption by as much, either way."}}, "run_times": {"this_property": ["HSE06 single point with band energies (12 atoms, 36 k-points, bands at 4 k-points): 15 s on 16 vCPUs (AMD EPYC).", "HSE06 single point (12 atoms, 24 k-points): 10 s on 16 vCPUs (AMD EPYC).", "HSE06+SOC single point (12 atoms, 24 k-points): 68 s on 16 vCPUs (AMD EPYC).", "Together these used 25 vCPU-minutes."]}}